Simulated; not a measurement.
{"formula": "BiSeCl", "space_group": "Pnma", "property": "Bader charges", "method": {"name": "r²SCAN+rVV10, with Bader's analysis of the density", "program": "our DFT code", "known_error": "In our tests on over 100 crystals, our DFT code's and VASP's mean charges of an element differed by 0.01 e in the median, and by about 0.3 e at most, in perchlorates, where our DFT code's match a calculation with all the electrons."}, "notes": ["A Bader charge is not an oxidation state: in a salt it's usually smaller, and in an alloy it also counts how the atoms share the space.", "Our own script averages the atoms' charges, and gives any maximum of the density on a bond between two like atoms of a non-metal or metalloid to those atoms.", "The values leave out spin–orbit coupling.", "The remaining notes are on the crystal's structure and ground state.", "Without spin–orbit coupling, the gap in r²SCAN+rVV10 of a compound of Pb, Bi or Po can be far wider than the real one, as it is in PbTe and Bi₂Te₃.", "With spin–orbit coupling a gap in r²SCAN+rVV10 is usually too narrow, so it needn't be nearer the real one than the gap without."], "structure": {"cell": {"a": 8.21, "b": 4.203, "c": 9.238}, "sites": [["Bi", "4c", 0.1891, 0.25, 0.0913], ["Se", "4c", 0.0291, 0.25, 0.83], ["Cl", "4c", 0.148, 0.25, 0.4324]], "relaxed_in": "r²SCAN+rVV10", "starting_structure": "a calculated one from the Materials Project"}, "values": {"mean_charges_e": {"Bi": 1.34, "Se": -0.67, "Cl": -0.67}, "mean_basin_volumes_Å3": {"Bi": 23.4, "Se": 29.8, "Cl": 26.5}}, "ground_state": {"method": "r²SCAN+rVV10", "program": "our DFT code", "energy_above_hull_meV_per_atom": 0, "magnetic_order": "none"}, "run_times": {"this_property": ["Our DFT code, r²SCAN+rVV10 single point with Bader charges (12 atoms, 126 k-points): 35 s on 4 vCPUs (AMD EPYC)."]}}